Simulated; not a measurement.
{"formula": "MgFeCrO4", "space_group": "Imma", "property": "phonon spectrum", "method": {"name": "harmonic phonons by finite displacements in r²SCAN+U", "program": "The DFT code for the forces and phonopy 4.13 for the interpolation, with our own scripts for the force constants and sums", "known_error": "In our tests of r²SCAN on magnetic insulators, mostly with a U, the highest optical frequency at Γ, without any longitudinal shift, was typically 1% from the measured one and at worst 35% (17 crystals), and the entropy, which lacks the spins' part, up to 22% too low (4)."}, "notes": ["The force constants are from frozen waves at 5 distinct wavevectors, on a superlattice that is at least 11 Å across.", "The LO–TO splitting is from Born charges and ε∞ found by perturbation theory with PBEsol+U, on the crystal as relaxed in PBEsol+U, with a U of 2.8 eV on Cr and 3.5 eV on Fe, so the longitudinal modes and the highest frequency are less sure than the rest.", "The optical frequencies at Γ are without the shift of the longitudinal modes.", "The sums over the modes are given whether or not the crystal survives to each temperature, and leave out anharmonicity, thermal expansion and the spins' part.", "The forces are those of its calculated ferrimagnetic order at 0 K.", "An instability between the calculated wavevectors could be missed, as could a weak one to a uniform strain.", "The Debye temperature is that of a Debye spectrum with the same mean frequency, and can lie far from the usual one, which rests on the sound waves.", "The dispersion's lines are in the reciprocal axes of the conventional cell, and run from Γ up to the wave that doubles the primitive cell. A point with * is interpolated, which is least sure for the lowest branches, and can make a real mode imaginary. At ζ = 0 the longitudinal modes have their shift for that direction.", "Wavevectors q are in the reciprocal axes of the conventional cell.", "The remaining notes are on the crystal's structure and ground state.", "In our tests on oxides, the gap in r²SCAN with a U missed measured ones by 0.5 eV on average, and was about as often too wide as too narrow.", "r²SCAN+U can choose the wrong magnetic order, or give one to a crystal that really has none."], "values": {"has_imaginary_modes": false, "highest_frequency_cm-1": 686, "optical_frequencies_at_gamma_cm-1": [153, 156, 185, 194, 222, 247, 251, 262, 291, 295, 296, 342, 354, 361, 384, 388, 389, 389, 396, 411, 422, 428, 428, 432, 435, 455, 484, 488, 518, 518, 524, 583, 584, 585, 587, 597, 601, 623, 671], "highest_longitudinal_frequency_at_gamma_cm-1": 674, "frequencies_at_zone_boundary_cm-1": {"q = (1/2, 0, 1/2)": [105, 108, 147, 157, 172, 201, 228, 234, 247, 263, 270, 287, 319, 324, 326, 357, 359, 366, 386, 396, 404, 407, 407, 415, 423, 434, 436, 436, 484, 489, 504, 520, 522, 545, 576, 577, 580, 588, 618, 618, 675, 678], "q = (0, 1/2, 1/2)": [105, 108, 148, 168, 172, 183, 213, 214, 227, 264, 284, 295, 329, 329, 339, 344, 352, 360, 362, 385, 389, 401, 405, 407, 428, 431, 441, 452, 480, 485, 520, 530, 531, 557, 569, 569, 579, 591, 621, 625, 664, 686], "q = (0, 0, 1)": [124, 146, 155, 164, 179, 206, 216, 244, 251, 258, 277, 290, 306, 311, 333, 348, 364, 376, 376, 392, 402, 408, 418, 418, 429, 435, 441, 442, 446, 452, 551, 552, 553, 556, 561, 572, 578, 579, 617, 624, 649, 653], "q = (1/2, 1/2, 0)": [139, 139, 155, 155, 220, 220, 229, 229, 251, 251, 285, 285, 301, 301, 331, 331, 371, 371, 377, 377, 405, 405, 414, 414, 435, 435, 445, 445, 450, 450, 554, 554, 557, 557, 564, 564, 581, 581, 620, 620, 654, 654]}, "dispersion_cm-1": {"(ζ, 0, 0)": {"ζ = 0": [0, 0, 0, 155, 156, 185, 198, 222, 247, 251, 262, 291, 295, 296, 342, 354, 381, 388, 389, 389, 396, 411, 421, 422, 428, 428, 435, 455, 484, 488, 514, 518, 518, 524, 583, 584, 587, 597, 601, 623, 671, 674], "ζ = 1/2*": [96, 129, 153, 173, 183, 204, 209, 237, 242, 261, 264, 280, 304, 345, 346, 347, 351, 355, 391, 396, 401, 405, 413, 424, 425, 431, 437, 442, 465, 479, 524, 525, 526, 540, 573, 575, 588, 591, 612, 632, 663, 670], "ζ = 1": [124, 146, 155, 164, 179, 206, 216, 244, 251, 258, 277, 290, 306, 311, 333, 348, 364, 376, 376, 392, 402, 408, 418, 418, 429, 435, 441, 442, 446, 452, 551, 552, 553, 556, 561, 572, 578, 579, 617, 624, 649, 653]}, "(0, ζ, 0)": {"ζ = 0": [0, 0, 0, 153, 156, 186, 194, 230, 247, 251, 262, 291, 295, 296, 342, 354, 361, 384, 388, 389, 393, 396, 411, 422, 428, 429, 432, 455, 484, 488, 518, 518, 524, 538, 584, 585, 587, 597, 601, 623, 671, 674], "ζ = 1/2*": [94, 127, 164, 166, 167, 190, 199, 226, 235, 255, 275, 282, 329, 333, 340, 350, 351, 353, 375, 380, 384, 401, 410, 418, 430, 437, 437, 438, 469, 474, 534, 537, 538, 558, 566, 580, 580, 581, 617, 633, 656, 678], "ζ = 1": [124, 146, 155, 164, 179, 206, 216, 244, 251, 258, 277, 290, 306, 311, 333, 348, 364, 376, 376, 392, 402, 408, 418, 418, 429, 435, 441, 442, 446, 452, 551, 552, 553, 556, 561, 572, 578, 579, 617, 624, 649, 653]}, "(0, 0, ζ)": {"ζ = 0": [0, 0, 0, 153, 156, 185, 194, 222, 248, 261, 262, 291, 295, 296, 342, 354, 361, 384, 389, 389, 396, 411, 422, 422, 428, 432, 435, 435, 484, 486, 518, 518, 524, 531, 583, 585, 587, 597, 601, 620, 671, 672], "ζ = 1/2*": [85, 88, 147, 156, 167, 178, 209, 219, 246, 260, 271, 273, 283, 331, 344, 350, 381, 385, 389, 389, 402, 408, 412, 416, 428, 429, 430, 438, 467, 475, 527, 530, 532, 537, 578, 582, 583, 599, 608, 624, 660, 670], "ζ = 1": [124, 146, 155, 164, 179, 206, 216, 244, 251, 258, 277, 290, 306, 311, 333, 348, 364, 376, 376, 392, 402, 408, 418, 418, 429, 435, 441, 442, 446, 452, 551, 552, 553, 556, 561, 572, 578, 579, 617, 624, 649, 653]}}, "density_of_states": {"bin_width_cm-1": 40, "percent_of_modes": [0, 1, 2, 5, 6, 7, 6, 5, 9, 9, 15, 7, 1, 9, 10, 5, 5, 0]}, "mean_frequency_cm-1": 395, "mean_frequency_by_element_cm-1": {"Mg": 346, "Fe": 248, "Cr": 315, "O": 463}, "debye_temperature_of_the_mean_frequency_K": 757, "widest_gap_cm-1": 15, "branch_groups": [{"branches": 30, "range_cm-1": [0, 489], "kinetic_energy_percent": {"O": 46, "Fe": 19, "Cr": 18, "Mg": 17}}, {"branches": 12, "range_cm-1": [504, 686], "kinetic_energy_percent": {"O": 85}}], "zero_point_energy_meV_per_atom": 73.4, "vibrational_free_energy_meV_per_atom": {"50 K": 73, "100 K": 73, "200 K": 67, "298 K": 55, "600 K": -17, "1000 K": -167}, "vibrational_entropy_J_per_K_mol_atoms": {"50 K": 0.4, "100 K": 2.3, "200 K": 8.7, "298 K": 15.1, "600 K": 29.8, "1000 K": 41.9}, "isochoric_heat_capacity_J_per_K_mol_atoms": {"50 K": 1.2, "100 K": 5.2, "200 K": 13.6, "298 K": 18.3, "600 K": 22.9, "1000 K": 24.2}, "isochoric_specific_heat_at_298_K_J_per_g_K": 0.654, "mean_on_site_force_constant_N_per_m": {"Mg": 194, "Fe": 249, "Cr": 361, "O": 219}, "rms_displacement_along_one_axis_at_298_K_Å": {"Mg": 0.07, "Fe": 0.066, "Cr": 0.058, "O": 0.069}, "rms_displacement_along_one_axis_at_0_K_Å": {"Mg": 0.048, "Fe": 0.039, "Cr": 0.036, "O": 0.051}, "rms_displacement_by_axis_at_298_K_Å": {"Mg": {"a": 0.07, "b": 0.069, "c": 0.07}, "Fe": {"a": 0.062, "b": 0.07, "c": 0.066}, "Cr": {"a": 0.06, "b": 0.055, "c": 0.058}, "O": {"a": 0.07, "b": 0.068, "c": 0.069}}}, "structure": {"cell": {"a": 5.944, "b": 5.956, "c": 8.386}, "sites": [["Mg", "4e", 0, 0.25, 0.6267], ["Fe", "4c", 0.25, 0.25, 0.25], ["Cr", "4a", 0, 0, 0], ["O", "8h", 0, 0.0192, 0.2378], ["O", "8i", 0.2257, 0.25, 0.0076]], "relaxed_in": "r²SCAN+U (U = 2.5 eV on Fe and 1 eV on Cr)", "starting_structure": "a calculated one from the Materials Project"}, "ground_state": {"method": "r²SCAN+U", "program": "dft", "energy_above_hull_meV_per_atom": 21, "magnetic_order": "ferrimagnetic"}, "notes_on_the_results": {"notes": ["The zone's boundary is listed only where a wave doubles the cell. The softest mode there has 32% of its kinetic energy on Fe, 31% on Cr and 29% on O, and moves the atoms mostly along b. Fe moves furthest."]}, "run_times": {"this_property": ["r²SCAN+U single point, 34 runs (spin-polarised): from 19 s (14 atoms, 6×6×6 k-mesh) to 6.0 min (28 atoms, 108 k-points) on 4 vCPUs, summing to 89 min.", "r²SCAN+U single point, 26 runs (spin-polarised): from 17 s (14 atoms, 6×6×6 k-mesh) to 3.2 min (28 atoms, 108 k-points) on 16 vCPUs, summing to 21 min.", "r²SCAN+U single point, 5 runs (28 atoms, 108 k-points, spin-polarised): 4 to 5 s each on one H100 GPU, summing to 23 s.", "PBEsol+U single point, 2 runs (14 atoms, spin-polarised): 6 s (4×4×4 k-mesh) and 30 s (300 k-points) on 4 vCPUs.", "PBEsol+U relaxation (14 atoms, 4×4×4 k-mesh, spin-polarised, 5 steps): 13 s on 4 vCPUs (Intel Xeon 6975P-C).", "PBEsol+U single point with band energies, 3 runs (14 atoms, 300 k-points, spin-polarised): from 27 s (bands at 21 k-points) to 30 s (bands at 92 k-points) on 4 vCPUs (Intel Xeon), summing to 85 s.", "PBEsol+U DFPT permittivity and Born charges with their ground state (14 atoms, 144 k-points, 576-point k-mesh for the field's response in a reduced basis, spin-polarised): 3.2 min on 16 vCPUs (AMD EPYC).", "phonopy, phonon spectrum and thermal properties from given force constants (14 atoms): 29 s on 4 vCPUs (Intel Xeon).", "phonopy, phonon density of states from given force constants (14 atoms): 6 s on 4 vCPUs (AMD EPYC).", "phonopy, phonon dispersion from given force constants (14 atoms): 1 s on 4 vCPUs (Intel Xeon).", "Together these used 13 vCPU-hours and 23 s of an H100."]}}